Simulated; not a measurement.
{"formula": "Sr2Pd3AuAl4", "space_group": "P-4m2", "property": "orbital make-up of the electronic states", "method": {"name": "r²SCAN, with Löwdin's projections of the states", "program": "our DFT code", "known_error": "In our tests on 61 crystals, our DFT code and VASP agreed within 0.05 eV on a centre and 1 point on a share nine times in ten, but another choice of orbitals often changes a share by 10 to 60% of itself, and typically moves a centre by 0.1 eV, or by 0.3 for an early metal's d and 0.7 for a metal's p."}, "notes": ["Our DFT code projects the states on free atoms' orbitals, made orthogonal by Löwdin's method, and our own script averages over energy, so counts and shares are approximate.", "A shell's centre is the mean energy of the middle 80% of its filled states, over all its element's atoms, and its marks are the means around their 10% and 90% points. Its count includes its share of the bonds, so a formally empty shell has one too.", "Energies are from the Fermi level, and states are counted down to −12 eV, or −17 for Al 3p. A shell may have gaps between its marks, so its centre is a mean and needn't be a level. Weight in a distant band can pull a mark far out, and the centre too.", "Densities of states are of both spins, and are converged to about 5%, except beside narrow peaks and in dips. Those at the Fermi level are averaged over about 0.1 eV, so beside a steep edge they take in its tail.", "The rest of the states lies in shells that aren't named, such as most elements' outer s, or in no orbital, as between the atoms. Most metals' empty p shells aren't projected on, so their neighbours' counts and shares take in part of that weight.", "The empty d shell of Sr is projected on for the shares, and not for the counts.", "The d shell of Sr is wide enough to take in part of the neighbours' states, so its weight at the Fermi level can be too high.", "These states are calculated without spin–orbit coupling, which would split Au 5d."], "structure": {"cell": {"a": 4.484, "c": 10.145}, "sites": [["Sr", "2g", 0, 0.5, 0.2463], ["Pd", "1a", 0, 0, 0], ["Pd", "2g", 0, 0.5, 0.6248], ["Au", "1b", 0.5, 0.5, 0], ["Al", "1c", 0.5, 0.5, 0.5], ["Al", "1d", 0, 0, 0.5], ["Al", "2g", 0, 0.5, 0.8771]], "relaxed_in": "r²SCAN", "starting_structure": "a calculated one from the Alexandria database"}, "values": {"filled_shells": {"Pd 4d": {"electrons_per_atom": 9.4, "centre_eV": -3.54, "lower_mark_eV": -4.7, "upper_mark_eV": -2.5}, "Au 5d": {"electrons_per_atom": 9.6, "centre_eV": -5.5, "lower_mark_eV": -6.5, "upper_mark_eV": -4.0}, "Al 3p": {"electrons_per_atom": 2.3, "centre_eV": -2.75, "lower_mark_eV": -6.0, "upper_mark_eV": -0.3}}, "states_at_the_fermi_level_per_eV_per_atom": 0.51, "mean_states_per_eV_per_atom_in_ranges_from_the_fermi_level": {"−1.5 to 0 eV": 0.41, "−0.3 to 0 eV": 0.5, "0 to 0.3 eV": 0.51, "0 to 1.5 eV": 0.44}, "shares_at_the_fermi_level_percent": {"Al 3p": 49, "Sr 4d": 22, "Pd 4d": 12, "Au 5d": 2, "the rest": 14}, "states_at_the_fermi_level_per_eV_per_atom_of_its_element": {"Sr 4d": 0.56, "Pd 4d": 0.21, "Au 5d": 0.1, "Al 3p": 0.63}}, "ground_state": {"method": "r²SCAN", "program": "our DFT code", "energy_above_hull_meV_per_atom": 66, "magnetic_order": "none"}, "notes_on_the_results": {"notes": ["Within 1.5 eV of the Fermi level the density of states, per eV and atom and averaged over about 0.1 eV, is highest (0.55) at +0.30 eV. Within 1.5 eV of the Fermi level it is lowest (0.32) at −1.40 eV."]}, "run_times": {"this_property": ["Our DFT code, r²SCAN single point with density of states, 2 runs (10 atoms, 256 k-points, 1,575-point k-mesh for the density of states): 16 to 28 s each on 16 vCPUs (AMD EPYC).", "Of these, the runs added for the analysis of the shells (methods run: r²SCAN) used 4.3 vCPU-minutes.", "Of these, the runs added for the analysis of the Fermi level (methods run: r²SCAN) used 7.5 vCPU-minutes.", "A calculation may also rest on runs that weren't added for it."]}}